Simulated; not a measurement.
{"formula": "GdNHBr", "space_group": "P6_3mc", "property": "Bader charges", "method": {"name": "r²SCAN+rVV10, with Bader's analysis of the density", "program": "our DFT code", "known_error": "In our tests on over 100 crystals, our DFT code's and VASP's mean charges of an element differed by 0.01 e in the median, and by about 0.3 e at most, in perchlorates, where our DFT code's match a calculation with all the electrons."}, "notes": ["A Bader charge is not an oxidation state: in a salt it's usually smaller, and in an alloy it also counts how the atoms share the space.", "Our own script averages the atoms' charges, and gives any maximum of the density on a bond between two like atoms of a non-metal or metalloid to those atoms.", "The remaining notes are on the crystal's structure and ground state.", "The gap in r²SCAN+rVV10 is typically 20 to 30% too narrow, by our tests.", "r²SCAN+rVV10 can choose the wrong magnetic order, or give one to a crystal that really has none."], "caution": "The crystal's structure or ground state is in some doubt; see the notes after the results.", "structure": {"cell": {"a": 3.877, "c": 10.739}, "sites": [["Gd", "2b", "1/3", "2/3", 0], ["N", "2a", 0, 0, 0.0547], ["H", "2a", 0, 0, 0.1503], ["Br", "2b", "1/3", "2/3", 0.3064]], "relaxed_in": "r²SCAN+rVV10", "starting_structure": "a calculated one, made by putting other elements into a structure from the Materials Project or the Crystallography Open Database and relaxing it with the learned potential PET-OMat"}, "values": {"mean_charges_e": {"Gd": 2.0, "N": -1.62, "H": 0.35, "Br": -0.74}, "mean_basin_volumes_Å3": {"Gd": 16.5, "N": 17.6, "H": 3.4, "Br": 32.5}}, "ground_state": {"method": "r²SCAN+rVV10", "program": "our DFT code", "energy_above_hull_meV_per_atom": 0, "magnetic_order": "antiferromagnetic"}, "notes_on_the_results": {"notes": ["The remaining notes are on the crystal's structure and ground state.", "The crystal's strongest bonds, judged by their lengths, formed layers before its relaxation, and now form a three-dimensional network."]}, "run_times": {"this_property": ["Our DFT code, r²SCAN+rVV10 single point with Bader charges (32 atoms, 144 k-points, spin-polarised): 1.8 min on 16 vCPUs (Intel Xeon)."]}}